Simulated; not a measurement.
{"formula": "YFe2Si2B", "space_group": "P4/mmm", "property": "optical response and colour of a metal", "method": {"name": "r²SCAN", "program": "dft", "known_error": "In our tests on 21 metals, its reflectance near 633 nm missed the measured one by 4 percentage points in the median, but by 19 to 28 in copper, TiN and AuAl₂, and in an earlier test by 38 in VN."}, "notes": ["The spectrum is that of independent particles, without local fields or spin–orbit coupling. The free electrons' damping isn't calculated, but taken as 0.1 eV. The transitions between bands are smeared by 0.1 eV, and their lifetimes, which would smooth peaks and dips, are left out.", "A reflectance is a flat surface's at normal incidence, and the colour is that of its mirror reflection in daylight. They and ε are means over polarisations. The film is free-standing and has that mean ε, and the sunlight is AM1.5G. The sphere is far smaller than the wavelength, and a value for a range is a mean over photon energy. The dip is the lowest clear local minimum from 390 to 750 nm, and its place is only rough.", "These are the figures of the magnetic order that is given, and can change much with that order. The plasma energy and colour can be far off if the moments are false.", "The lowest plasmon is taken as the first energy at which ε₁ rises through zero with an ε₂ under 2, or under 5 if that zero is sharp. The strongest peak of energy loss can lie far higher. Over 8 eV ε₁ often grazes zero, so the plasmon can be many eV wide, and another zero could have counted. Its energy hasn't been tested against measurement.", "The remaining notes are on the crystal's structure and ground state.", "r²SCAN puts the magnetic metals Cr, Fe and Co too low in energy beside many of their compounds, so one that has been made can seem unstable, most of all where that element is among its competing phases.", "r²SCAN can give a metal moments that are too large, or that the real one lacks, and can choose the wrong order."], "values": {"unscreened_plasma_energy_of_free_electrons_eV": 3.56, "least_unscreened_plasma_energy_over_polarisations_eV": 3.2, "polarisation_of_plasmon_and_onset": "across c", "lowest_plasmon_eV": 18.12, "interband_onset_eV": null, "reflectance_percent": {"450 nm": 40, "550 nm": 43, "633 nm": 49, "650 nm": 49}, "permittivity_at_633_nm": {"ε1": 2.7, "ε2": 17}, "dip_in_reflectance": {"wavelength_nm": 480, "reflectance_percent": 40}, "interband_ε2": {"0.5 eV": 30, "0.75 eV": 28, "1 eV": 24, "1.25 eV": 25, "1.5 eV": 22, "2 eV": 16, "3 eV": 14, "5 eV": 11}, "colour_CIELAB": {"L*": 72, "a*": 4, "b*": 4, "C*": 6}, "sunlight_absorbed_by_an_opaque_piece_percent": 50, "daylight_through_a_10_nm_film_percent": 32, "width_of_hyperbolic_range_eV": 0.0, "absorption_of_a_small_sphere_in_water_um2_per_um3": {"400 to 700 nm": 14, "700 to 1350 nm": 5.7}, "mean_interband_ε2_from_800_to_2500_nm": 26}, "structure": {"cell": {"a": 3.956, "c": 5.169}, "sites": [["Y", "1a", 0, 0, 0], ["Fe", "2e", 0, 0.5, 0.5], ["Si", "2h", 0.5, 0.5, 0.2326], ["B", "1b", 0, 0, 0.5]], "relaxed_in": "r²SCAN", "starting_structure": "a calculated one from the Alexandria database"}, "ground_state": {"method": "r²SCAN", "program": "dft", "energy_above_hull_meV_per_atom": 80, "magnetic_order": "ferromagnetic"}, "notes_on_the_results": {"notes": ["The free electrons' plasma energy is 3.56 eV (3.7 across c and 3.2 along c). The plasmon is given for light polarised across c, where the crystal conducts best. That polarisation's ε₁ first rises through zero at 0.82 eV, but with an ε₂ of 27 that is too damped to count as a plasmon. The lowest zero that is sharp, or has little loss, is the plasmon at 18.12 eV.", "For light polarised across c, the ε₂ of the transitions between bands is already over 1 at 0.3 eV, the lowest energy that is looked at, so no onset is given. A clear window, in which it stays under 1 just above the plasmon, is looked for only where the plasmon lies under 5 eV.", "The absorption of a small sphere of it in water has no strong, clear peak between 0.5 and 5 eV, but rises to 39 μm² per μm³ by 5 eV. The sphere's plasmon needs ε₁ near −3.5 and a small ε₂.", "From 0.53 eV to 0.82 eV, ε₁ is negative for one polarisation and positive for another, and that is the widest of several such stretches. But to count as hyperbolic it has to be larger in size than ε₂ in both, and no such range is 0.05 eV wide. Within that stretch it comes nearest at 0.65 eV, where ε is −8.7 + 32i across c and 4.8 + 38i along c."]}, "run_times": {"this_property": ["r²SCAN single point with independent-particle optics (6 atoms, 1,176 k-points, 294-point k-mesh for the optics, 70 bands, k·p interpolation between the k-points, spin-polarised): 65 s on 4 vCPUs (AMD EPYC)."]}}